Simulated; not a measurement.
{"property": "capture of carriers at a defect's level", "host": "monoclinic HfO₂", "formula": "HfO2", "space_group": "P2_1/c", "defect": "Br on a site of O", "symbol": "Br_O", "level": "(+4/+3)", "lies_on": "site 2 of O's 2 kinds (3 Hf at a mean 2.08 Å in the crystal)", "series": ["Capture at the levels of Br_O in monoclinic HfO₂", "Capture at the (+4/+3) level of Br_O in monoclinic HfO₂, alone and with a neighbouring defect", "Capture at the (+4/+3) level of defects on a site of O in monoclinic HfO₂", "Capture at the (+4/+3) level of Br on an anion's site, in several hosts"], "method": "Every value is calculated by DFT, and not measured, in our plane-wave PAW DFT code. Each is under its method's name: the screened hybrid HSE06; DD-r²SCAN, which is r²SCAN with a share of 1/ε∞ = 0.22 of unscreened exact exchange; the middle-range hybrid HISS; or plain r²SCAN, whose gap is too narrow. The cell has 144 sites, on r²SCAN's lattice, with one mean-value k-point and smooth cutoffs centred on 510 eV (HSE06 and HISS) and 540 eV (DD-r²SCAN and r²SCAN). Each charge's start came from a search of many sites, shapes and spins in r²SCAN and HSE06. HSE06 relaxed those starts. To find two states that a downhill path joins, one charge's structure is then given the other charge and relaxed. Each method relaxed both states at those spins, and followed each along the line through the minima, with closed shells kept unpolarised. Lower electronic states were searched for at both minima's structures, and not at the other points. The points take a looser SCF tolerance than the default, which moved a test's energy by under 0.2 meV. Where the carrier leaves its orbital on the defect, the difference of the two curves is extended as a straight line. Levels have Kumagai and Oba's correction (Phys. Rev. B 89, 195205), and count from that method's own band edges. The ions beyond the cell are added, as a second vibration that a point charge displaces, to the relaxation energies, Huang–Rhys factors, light, barriers and cross-sections. Cross-sections follow Alkauskas, Yan and Van de Walle (Phys. Rev. B 90, 075202), on each method's anharmonic curves. All take HSE06's electron–phonon coupling with the bands within 26 meV of the edge, uncorrected for the cell's charge, and a point charge's Sommerfeld factor at HSE06's harmonic mean mass. That analysis is by our own code. There is no spin–orbit coupling, dispersion term, vibrational entropy or narrowing of the gap by vibrations.", "lab_check": {"result": "This kind missed most of the marks that were set before it was compared with measurements. Only its levels passed. The figures are HSE06's, mostly for Si, Ge and GaN, and no gate oxide or silicon nitride was checked.", "levels": "Passed in HSE06 and DD-r²SCAN, and missed in the other two. 55 of 57 were found, and missed by 0.13 eV on average (10% of the gap), and by up to 0.67. DD-r²SCAN's missed by 0.13, HISS's by 0.18 and r²SCAN's by 0.28. Differences within a host missed by 0.14 eV, which is 90% of their mean size, though those over 0.2 eV had the right sign in 93% of pairs. The only three in oxides (Ga₂O₃ and ZnO) were all about 0.4 eV too shallow (34 to 71% of their depth). HSE06's gaps of GaN and AlN are 8% too narrow, and the other hybrids' 5 to 16% too wide. Oxides' gaps may be further off.", "relaxation_energies": "Missed. 20 were too large by 0.17 eV on average (53% of the measured mean), as an offset and not a factor, and the other hybrids' were larger still. In GaN about 0.07 eV of that comes from how the measured ones are defined. Changes within a host were good to 28%, and those over 0.1 eV had the right sign in 96% of pairs. Ten phonon energies were 37% too low, largely as they leave out the ions beyond the cell.", "light": "Missed. All 16 energies were too low, by 0.45 eV on average (17%; DD-r²SCAN's missed by 12% and HISS's by 11%) and by up to 1.3 in ZnO, though changes over 0.2 eV within a host all had the right sign. Ten widths in GaN were within 11% on average, but their order was unreliable.", "cross_sections": "Missed badly. 30 of 44 got a value. The 16 that release under three times their relaxation energy were off by a median factor of 10, and by up to 10⁵. The other 14 were off by a median factor of about 6,000, and by up to 10¹⁰ or more, nearly all too low, as were all 7 at attractive centres.", "barriers": "Missed. The cross-sections' own had a value for only 11, which missed by 0.02 eV on average, or as much as their size. Of the 16 classical barriers on the curves, 8 were under 0.1 eV, and the rest were 0.12 to 2.3 eV. So a high barrier or a small cross-section here doesn't show that the real capture is slow."}, "known_error": "A random sample, of 69 levels of 25 defects, was repeated in HSE06 in a cell about twice as large, at one k-point. In gaps over 2 eV the levels moved by 0.3% of the gap on average, the relaxation energies by 1.5% of their mean and the barriers by 5% of theirs. In narrower gaps those were 1.3%, 7% and 27%, the last mostly in a few cases. Cross-sections typically moved under twofold, but at worst by over 10⁵ (in Ge). By the later, fuller set of those repeats, about one in nine distances between the minima, and one in seven Huang–Rhys factors, moved by 10% or more. Searching 26 crossings in all coordinates changed their barriers by about 20% of their mean, and lowered 5 by over 0.1 eV. In a small cell, VASP's HSE06 repeated 172 sums of the two relaxation energies to 0.3% of their mean in the wider gaps, and to 0.5% in the narrower. In one more it ended in another electronic state, and was 55% higher. A barrier that rests on an extended curve is rough. Searching 47 defects again, with three times the random moves, found a state that was over 0.1 eV lower at 5 of their 154 stable charges (3%), all in oxides.", "definitions": "Q is the mass-weighted distance along the straight line from the higher charge's minimum (x = 0) to the lower's (x = 1). A charge's relaxation energy is its energy at the other's structure above its own minimum. Its phonon energy is from the cell's curvature along Q about that minimum, and its Huang–Rhys factor counts the phonons in its relaxation. A barrier on the curves is the least classical energy at which the two states meet, with the carrier at its band's edge. Tunnelling or a crossing off the line can make a real activation energy far lower, and a repulsive centre's field adds to it. Marcus's is (released − λ)²/4λ, for the mean relaxation energy λ, where the two are within twofold. A capture is inverted if it releases more than the final charge's relaxation energy. Light's energies are vertical ones, between the level and that band's edge. They're given where they lie in the gap and both charges keep the carrier on the defect, and don't show that it glows. A width is at half height, for a Gaussian. It takes one vibration along the line for all those in the cell, and so is narrower than they would give wherever soft and stiff ones both take part. A cross-section is for direct capture by many phonons alone, into one final structure, and is the coefficient over √(3kT/m), with the density-of-states mass. It leaves out capture through excited or hydrogen-like states, other vibrations, Auger capture and light, so a real one can be far larger. The carrier is taken to be in its band, though many oxides trap holes by themselves. A host's atom between the sites, with an empty site beside it, has sometimes just swung aside by about 1 Å, with its bonds whole. A small v is a vacancy.", "notes_with_values_in_HSE06_unless_they_name_another_method": ["In this host HSE06 traps a hole with no defect, about 0.11 eV from its band's edge. So a defect binds one only by as much as its level is deeper than that.", "Some of these results are doubtful; see the notes after them."], "band_gap_eV": {"HSE06": 5.72, "DD-r²SCAN": 6.58, "HISS": 6.58, "r²SCAN": 4.59}, "level_above_valence_band_eV": {"HSE06": 0.08, "DD-r²SCAN": 0.52, "HISS": 0.52, "r²SCAN": -0.54}, "distance_between_the_minima_u½Å": {"HSE06": 3.58, "DD-r²SCAN": 3.81, "HISS": 3.89, "r²SCAN": 3.06}, "longest_move_of_an_atom_Å": {"HSE06": 0.19, "DD-r²SCAN": 0.19, "HISS": 0.2, "r²SCAN": 0.17}, "part_of_each_relaxation_energy_from_ions_beyond_the_cell_eV": 0.28, "states": [{"charge": 4, "net_spin_μB": 1, "structure_in_HSE06": "One Br lies between the sites, with 3 O at 1.91 to 2.33 Å and 4 Hf at 2.58 to 3.21 Å. A 3-fold site of O is empty, 1.72 Å from the Br.", "relaxation_is_a_rough_one_from_an_extended_curve_in": "HSE06, DD-r²SCAN and r²SCAN", "relaxation_energy_eV": {"HSE06": 0.97, "DD-r²SCAN": 1.1, "HISS": 1.18, "r²SCAN": 0.79}, "phonon_energy_meV": {"HSE06": 23, "DD-r²SCAN": 23, "HISS": 24, "r²SCAN": 19}, "Huang_Rhys_factor": {"HSE06": 33.0, "DD-r²SCAN": 39.0, "HISS": 42.0, "r²SCAN": 30.0}}, {"charge": 3, "net_spin_μB": 0, "structure_in_HSE06": "One Br lies between the sites, with 2 O at 1.94 to 2.03 Å and 3 Hf at 2.55 to 2.85 Å. A 3-fold site of O is empty, 1.55 Å from the Br.", "relaxation_energy_eV": {"HSE06": 1.23, "DD-r²SCAN": 1.3, "HISS": 1.37, "r²SCAN": 0.94}, "phonon_energy_meV": {"HSE06": 25, "DD-r²SCAN": 25, "HISS": 25, "r²SCAN": 25}, "Huang_Rhys_factor": {"HSE06": 41.0, "DD-r²SCAN": 44.0, "HISS": 46.0, "r²SCAN": 30.0}}], "electron_capture": {"reaction": "Br_O(+4) + e⁻ → Br_O(+3)", "centre": "attractive", "energy_released_eV": {"HSE06": 5.63, "DD-r²SCAN": 6.06, "HISS": 6.05, "r²SCAN": 5.13}, "barrier_on_the_curves_eV": {"HSE06": "over 2.5", "DD-r²SCAN": "over 2.5", "HISS": "over 2.5", "r²SCAN": "over 2.5"}, "Marcus's_barrier_eV": {"HSE06": "over 2.5", "DD-r²SCAN": "over 2.5", "HISS": "over 2.5", "r²SCAN": "over 2.5"}, "emitted_light_eV": {"HSE06": 4.4, "DD-r²SCAN": 4.76, "HISS": 4.69, "r²SCAN": 4.18}, "its_width_at_0_K_eV": {"HSE06": 0.52, "DD-r²SCAN": 0.52, "HISS": 0.52, "r²SCAN": 0.49}, "doubts_on_the_cross_section": "In HSE06 the capture releases over three times its relaxation energy, where one vibration gives far too little, and other routes usually take over. An attractive centre often captures much faster through its hydrogen-like states.", "direct_multiphonon_cross_section_at_300_K_cm²": {"HSE06": "under 1e-24", "DD-r²SCAN": "under 1e-24", "HISS": "under 1e-24", "r²SCAN": "under 1e-24"}, "in_HSE06": {"coupling_eV_per_u½Å": 0.0045, "coupling_taken_at": "Br_O(+4)", "Sommerfeld_factor_at_300_K": 42.0}}, "hole_capture": {"reaction": "Br_O(+3) + h⁺ → Br_O(+4)", "centre": "repulsive", "energy_released_eV": {"HSE06": 0.08, "DD-r²SCAN": 0.52, "HISS": 0.52, "r²SCAN": -0.54}, "barrier_on_the_curves_eV": {"DD-r²SCAN": 0.09}, "Marcus's_barrier_eV": {"HSE06": 0.23, "DD-r²SCAN": 0.1, "HISS": 0.11, "r²SCAN": 0.57}, "absorbed_light_that_frees_the_carrier_eV": {"HSE06": 1.32, "DD-r²SCAN": 1.82, "HISS": 1.89, "r²SCAN": 0.4}, "doubts_on_the_cross_section": "A point charge overstates the repulsion of so heavy or weakly screened a carrier.", "direct_multiphonon_cross_section_at_300_K_cm²": {"HSE06": "under 1e-24", "DD-r²SCAN": 1.8e-23, "HISS": 6.5e-24, "r²SCAN": "under 1e-24"}, "in_HSE06": {"coupling_eV_per_u½Å": 0.012, "coupling_taken_at": "Br_O(+4)", "Sommerfeld_factor_at_300_K": 6.2e-08}}, "agreement_between_methods": {"the_level_lies": {"in the gap's lower half": "HSE06, DD-r²SCAN and HISS", "outside the gap": "r²SCAN"}, "the_lower_barrier_on_the_curves_is": {"the hole's": "HSE06, DD-r²SCAN, HISS and r²SCAN"}, "the_electron's_capture_is": {"inverted": "HSE06, DD-r²SCAN, HISS and r²SCAN"}, "the_hole's_capture_is": {"not inverted": "HSE06, DD-r²SCAN, HISS and r²SCAN"}, "range_of_λ_among_the_hybrids_as_percent_of_its_mean": 14}, "atoms_in_HSE06": {"orbital_that_takes_the_carrier": "By Löwdin's projections at x = 0.5 and one k-point, which can make like atoms differ, it has 45% on O4 (mostly p), 20% on Br1 (mostly p) and 7% on O11 (mostly p), and 4% on the half of the atoms that is furthest from the defect.", "bonds_and_near_distances_that_change_most_Å_from_+4_to_+3": ["Br1–O4 2.33 → 2.62", "Hf1–Br1 3.615 → 3.443", "Hf6–O4 2.257 → 2.120", "Hf5–O4 2.185 → 2.056", "Hf2–Br1 2.967 → 2.846", "Hf5–O10 2.112 → 2.211", "Hf4–O9 2.201 → 2.299"], "columns": "atom | place at x = 0, in Å from the defect's middle | move to x = 1, in Å | moments at x = 0 and 1, in μB | Bader charges likewise", "nearest_atoms": ["Br1 | 0.00 0.41 -0.76 | 0.06 -0.08 0.16 | 0.21 0.00 | 0.46 0.25", "O1 | -0.53 2.14 -0.17 | 0.02 -0.02 0.05 | 0.02 0.00 | -1.16 -1.16", "O2 | 0.40 -1.24 -1.79 | 0.02 -0.06 0.02 | 0.03 0.00 | -1.20 -1.21", "O3 | 1.99 -0.87 1.57 | 0.05 -0.03 0.04 | 0.01 0.00 | -1.42 -1.42", "Hf1 | 0.76 0.34 2.77 | 0.00 -0.01 0.00 | 0.01 0.00 | 2.76 2.76", "Hf2 | 1.31 -2.15 -0.01 | 0.01 0.00 0.02 | 0.01 0.00 | 2.73 2.72", "O4 | 0.01 1.43 -2.86 | -0.05 0.04 -0.10 | 0.56 0.00 | -1.00 -1.35", "O5 | -1.02 1.22 2.22 | -0.01 -0.01 0.04 | 0.01 0.00 | -1.36 -1.37", "Hf3 | -2.18 0.69 0.59 | 0.01 0.00 -0.01 | 0.01 0.00 | 2.68 2.67", "O6 | -0.57 -2.85 -0.14 | 0.00 -0.02 0.01 | 0.01 0.00 | -1.36 -1.37", "Hf4 | 1.86 0.26 -2.69 | -0.14 0.06 0.00 | 0.01 0.00 | 2.74 2.75", "O7 | -0.43 -1.23 3.30 | 0.00 -0.01 -0.01 | 0.00 0.00 | -1.36 -1.37", "O8 | 2.34 1.76 -1.19 | -0.02 0.02 0.01 | 0.00 0.00 | -1.40 -1.41", "O9 | 2.76 -0.82 -0.99 | -0.01 0.01 0.02 | 0.00 0.00 | -1.40 -1.40", "Hf5 | -1.36 2.96 -2.13 | 0.06 -0.08 -0.03 | 0.01 0.00 | 2.79 2.78", "Hf6 | -0.89 0.61 -4.76 | 0.02 0.07 0.02 | 0.01 0.00 | 2.79 2.79", "O10 | -2.37 4.38 -0.93 | 0.00 0.00 0.00 | 0.00 0.00 | -1.40 -1.41", "O11 | 0.30 2.13 -5.39 | 0.03 -0.01 -0.12 | 0.06 0.00 | -1.33 -1.35"]}, "curves_in_HSE06": {"columns": "x | Q in u½Å | the cell's energy in eV above its own minimum, of Br_O(+4) | of Br_O(+3). Brackets mark a point that the curve leaves out, as one charge's electrons are changing their state there or before it, and a dash one that wasn't obtained.", "points": ["-1.69 | -6.06 | 2.597 | 6.566", "-1.26 | -4.50 | 1.406 | 4.690", "-0.84 | -3.00 | 0.611 | 3.153", "-0.43 | -1.53 | 0.154 | 1.920", "0.00 | 0.00 | 0.000 | 0.950", "0.25 | 0.90 | 0.049 | 0.538", "0.50 | 1.79 | 0.187 | 0.240", "0.75 | 2.69 | 0.395 | 0.061", "1.00 | 3.58 | (0.612) | 0.000", "1.38 | 4.95 | (0.766) | 0.143", "1.78 | 6.37 | – | 0.606", "2.18 | 7.79 | – | 1.408", "2.58 | 9.25 | – | 2.611"]}, "host_crystal": {"primitive_cell_Å": ["5.1136 0.0000 -0.0068", "0.0000 5.1816 0.0000", "-0.8647 0.0000 5.2237"], "supercell_matrix": [[-1, 2, -1], [1, 2, 1], [2, -1, -1]], "nearest_image_Å": 12.4, "means_over_directions_in_r²SCAN": {"optical_permittivity": 4.55, "static_permittivity": 17.6, "mean_longitudinal_optical_phonon_meV": 83}, "masses_of_one_band_and_valley_in_HSE06": {"electron": {"density_of_states": 1.6, "harmonic_mean": 1.3}, "hole": {"density_of_states": 3.1, "harmonic_mean": 2.7}}}, "notes_on_the_results": {"notes_with_values_in_HSE06_unless_they_name_another_method": ["In Br_O(+4), Br has left its site.", "Br_O(+4) is never the lowest charge (a negative U), by at least 0.11 eV: +5 and +3 are equal at 0.20 eV from the valence band's edge.", "In Br_O(+3), Br has left its site.", "When the lowest Br_O(+4) was given an electron, it relaxed to a state 0.07 eV above the lowest Br_O(+3).", "In r²SCAN the level lies outside the gap, so one of the two charges would give up its carrier to a band.", "With no defect, this host traps two holes in HSE06 as an O–O bond, and this level is little deeper than that, if at all. "]}, "run_times": ["HSE06 relaxation and search for lower electronic states in our DFT code, 4 runs (144 atoms): 31 to 51 s each on one H200.", "HSE06 in our DFT code: both charges' relaxations, the points of both curves, and the searches for lower electronic states (144 atoms): 233 s on one H200.", "HSE06 relaxation of the perfect supercell, and band edges in the primitive cell, in our DFT code (144 atoms): 19 s on one H200.", "HSE06 electron–phonon couplings with the band edges in our DFT code (144 atoms): 115 s on one H200.", "DD-r²SCAN in our DFT code: both charges' relaxations, the points of both curves, and the searches for lower electronic states (144 atoms): 278 s on one H200.", "DD-r²SCAN relaxation of the perfect supercell, and band edges in the primitive cell, in our DFT code (144 atoms): 17 s on one H200.", "HISS in our DFT code: both charges' relaxations, the points of both curves, and the searches for lower electronic states (144 atoms): 314 s on one H200.", "HISS relaxation of the perfect supercell, and band edges in the primitive cell, in our DFT code (144 atoms): 49 s on one H200.", "r²SCAN in our DFT code: both charges' relaxations, the points of both curves, and the searches for lower electronic states (144 atoms): 1,370 s on 32 vCPUs (AMD EPYC).", "r²SCAN relaxation of the perfect supercell, and band edges in the primitive cell, in our DFT code (144 atoms): 20 s on 32 vCPUs (AMD EPYC)."]}